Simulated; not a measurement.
{"formula": "Li2TaO3", "space_group": "C2/m", "property": "Seebeck coefficient against doping and temperature", "of": {"carriers": "holes"}, "method": {"name": "Boltzmann equation at a constant relaxation time, on r²SCAN's bands with spin–orbit coupling", "program": "The DFT code and BoltzTraP2 26.3.1", "known_error": "In our tests on 18 doped crystals with gaps under 1 eV in r²SCAN, it missed 76 measured coefficients by 24 μV/K in the median, and nine in ten by under 100."}, "notes": ["BoltzTraP2 interpolated the bands from 309 k-points that symmetry leaves distinct, and misses further points near the edges by about 1 meV.", "Each mass is that of one parabolic band with as many holes and the same conductivity or Seebeck coefficient. Those are of the holes alone, and count the undoped crystal's own among them.", "The values without an axis are for grains of all orientations side by side. In so low a symmetry the axes are the conductivity's principal ones, which are found anew at each doping and temperature.", "While one sign of carrier conducts, the coefficient depends on how the relaxation time changes with energy, and not on its length. The second set of values has scattering in proportion to the density of states, which in doped crystals missed measurements by more, nearly always falling short, and sometimes had the wrong sign.", "Doping only moves the Fermi level in the static crystal's bands, which is crude at 10²¹ per cm³. Phonon drag and polarons are left out, and whether the crystal can be so doped or so heated isn't calculated."], "caution": "Some of these results are doubtful; see the notes after them.", "structure": {"cell": {"a": 5.231, "b": 8.78, "c": 5.247, "beta": 108.02}, "sites": [["Li", "2a", 0, 0, 0], ["Li", "2d", 0, 0.5, 0.5], ["Li", "4g", 0, 0.3443, 0], ["Ta", "4h", 0, 0.15, 0.5], ["O", "4i", 0.2545, 0, 0.765], ["O", "8j", 0.2365, 0.1743, 0.274]], "relaxed_in": "r²SCAN", "starting_structure": "a calculated one from the Alexandria database"}, "values": {"net_doping_per_cm3": [1e+18, 1e+19, 1e+20, 1e+21], "seebeck_coefficient_microvolt_per_K": {"300 K": [602, 405, 215, 76], "600 K": [458, 500, 309, 138], "900 K": [44, 240, 353, 177]}, "seebeck_coefficient_with_scattering_by_density_of_states_microvolt_per_K": {"300 K": [543, 346, 161, 30], "600 K": [470, 435, 243, 77], "900 K": [96, 250, 291, 120]}, "seebeck_coefficient_by_axis_microvolt_per_K": {"best conducting": {"300 K": [604, 407, 217, 80], "600 K": [457, 508, 314, 144], "900 K": [-7, 219, 366, 182]}, "second": {"300 K": [600, 402, 212, 70], "600 K": [627, 493, 302, 130], "900 K": [406, 457, 345, 168]}, "third": {"300 K": [607, 410, 220, 83], "600 K": [-59, 492, 319, 147], "900 K": [-318, -189, 325, 184]}}, "conductivity_over_relaxation_time_1e18_per_ohm_m_s": {"300 K": [0.015, 0.15, 1.4, 12], "600 K": [0.018, 0.13, 1.3, 11], "900 K": [0.2, 0.23, 1.1, 9.9]}, "conductivity_over_relaxation_time_by_axis_1e18_per_ohm_m_s": {"best conducting": {"300 K": [0.021, 0.2, 2.0, 18], "600 K": [0.024, 0.18, 1.8, 16], "900 K": [0.26, 0.29, 1.6, 15]}, "second": {"300 K": [0.02, 0.2, 2.0, 16], "600 K": [0.023, 0.17, 1.7, 14], "900 K": [0.18, 0.27, 1.4, 12]}, "third": {"300 K": [0.0034, 0.034, 0.34, 3.1], "600 K": [0.0075, 0.032, 0.31, 2.9], "900 K": [0.15, 0.12, 0.29, 2.6]}}, "undoped_seebeck_coefficient_microvolt_per_K": {"600 K": 15, "900 K": 18}, "undoped_seebeck_coefficient_with_scattering_by_density_of_states_microvolt_per_K": {"600 K": 142, "900 K": 74}, "undoped_seebeck_coefficient_by_axis_microvolt_per_K": {"best conducting": {"600 K": -24, "900 K": -38}, "second": {"600 K": 475, "900 K": 394}, "third": {"600 K": -468, "900 K": -324}}, "undoped_conductivity_over_relaxation_time_1e18_per_ohm_m_s": {"600 K": 0.013, "900 K": 0.2}, "undoped_conductivity_over_relaxation_time_by_axis_1e18_per_ohm_m_s": {"best conducting": {"600 K": 0.017, "900 K": 0.26}, "second": {"600 K": 0.012, "900 K": 0.18}, "third": {"600 K": 0.0099, "900 K": 0.15}}, "undoped_carriers_of_each_sign_per_cm3": {"600 K": 5.2e+17, "900 K": 9.2e+18}, "fermi_level_below_the_valence_band_top_eV": {"300 K": [-0.12, -0.06, 0.01, 0.13], "600 K": [-0.28, -0.17, -0.05, 0.11], "900 K": [-0.32, -0.28, -0.14, 0.07]}, "conductivity_mass_in_electron_masses": {"300 K": [1.9, 1.9, 2.0, 2.3], "600 K": [2.2, 2.2, 2.2, 2.5], "900 K": [2.6, 2.6, 2.6, 2.9]}, "seebeck_mass_in_electron_masses": {"300 K": [2.3, 2.3, 2.4, 2.6], "600 K": [2.5, 2.5, 2.5, 2.7], "900 K": [2.6, 2.6, 2.6, 2.6]}, "highest_power_factor_over_relaxation_time_1e10_W_per_m_K2_s": {"300 K": 7.8, "600 K": 21, "900 K": 31}, "doping_at_that_power_factor_per_cm3": {"300 K": 3e+20, "600 K": 1e+21, "900 K": 1e+21}, "seebeck_coefficient_at_that_power_factor_microvolt_per_K": {"300 K": 129, "600 K": 140, "900 K": 177}, "gap_of_these_bands_eV": 0.68}, "ground_state": {"method": "r²SCAN", "program": "dft", "energy_above_hull_meV_per_atom": 103, "magnetic_order": "none"}, "notes_on_the_results": {"notes": ["The undoped crystal's own electrons and holes change the coefficient by 10 μV/K or more up to 10¹⁸ per cm³ at 600 K and up to 10¹⁹ at 900 K, and the second set's often at heavier doping and lower temperature too. Those values hang on the gap, and on giving electrons and holes the same relaxation time. r²SCAN usually makes a gap too narrow. HSE06 gives these bands a gap of 1.46 eV.", "The bands have a gap of 0.68 eV, against a gap of 0.68 eV without spin–orbit coupling.", "Within 0.3 eV of their top, the valence bands have maxima at the zone-boundary point k = (0, 0, 0.5) (one valley). Here k is in the reciprocal axes of the conventional cell. Valleys with a barrier of under 15 meV between them count as one.", "The undoped values hang on the gap, and the coefficient above all on the assumption that electrons and holes have the same relaxation time. At 300 K the gap is too wide for the sums to give them.", "The highest power factor is sought among the dopings of 10¹⁷ to 10²¹ per cm³ that give the coefficient the carriers' own sign, and leave the Fermi level within 0.5 eV of the gap. At 900 K it is still rising at one of those limits.", "The remaining notes are on the crystal's structure and ground state.", "At its size, the gap in r²SCAN is typically 20 to 40% too narrow, by our tests, and can be under half the real one."]}, "run_times": {"this_property": ["r²SCAN+SOC single point with band energies, 2 runs (12 atoms, 180 k-points): 17 s (bands at 102 k-points) and 24 s (bands at 247 k-points) on 16 vCPUs (Intel Xeon).", "BoltzTraP2, band interpolation and Boltzmann transport (12 atoms, 3 bands, 309 irreducible k-points): 3 s on 4 vCPUs (AMD EPYC).", "BoltzTraP2, band interpolation and search for valleys (12 atoms, 3 bands, 309 irreducible k-points): 3 s on 4 vCPUs (AMD EPYC).", "Together these used 11 vCPU-minutes."]}}